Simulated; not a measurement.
{"material": "amorphous HfSiO₄", "defect": "Zr in place of Si", "method": "These results are calculated by density functional theory, in the hybrid HSE06 unless a key names another functional. The film is modelled by 6 periodic cells, with no surface, which were chosen from 8 for a low energy, a wide gap and few dangling bonds. First the learned potential PET-MAD-S 1.6 quenched them from the melt at about 70 K/ps, with springs to keep hot anions from pairing. r²SCAN then aged each by keeping whichever of over 100 local disturbances lowered it, and r²SCAN+rVV10 relaxed it to zero stress. Plain r²SCAN then relaxed its atoms once more. Each site is a random Si atom of a cell. The film only relaxes about the defect, and isn't melted or annealed with it, so an impurity that was there during growth may be bonded otherwise. Our plane-wave PAW DFT code relaxed each charge at fixed volume and spin, first in r²SCAN (500 eV) from distorted starts and from the neighbouring charges' structures, and then in HSE06 (450 eV) from the best of those, at Γ. Spin–orbit coupling and zero-point motion are left out. Charged cells have Kumagai and Oba's correction, and vertical levels that of Gake et al., both in our own code, with the film's dielectric constants from perturbation theory in r²SCAN, at Γ in one to three of its cells.", "known_error": "In our tests, mostly on vacancies, H and main-group guests in oxides and nitrides, a site's thermodynamic level in HSE06 moved by 0.05 eV in VASP at the same structures (root mean square), by 0.2 in a cell four times as large, and by 0.2 with 60% more starts, which moved a mean of six sites by 0.1. Most hardly moved, and a few by 1 eV or more. Those starts moved HSE06's vertical levels by 0.4 eV, and formation energies in both HSE06 and r²SCAN by 0.2, apart from two sites in Si₃N₄. Where we compared them, HSE06's gaps of such cells lay from about 1.5 eV under measured ones (SiO₂ and AlN) to about 1 over (Nb₂O₅), so whether a level near an edge is in a real film's gap isn't settled.", "check_against_measurements": "In HSE06, eleven vertical levels in amorphous oxides were 0.9 eV from measured absorption, photoemission and detrapping energies (root mean square), which misses our bar of 0.6, though an absorption also has the attraction that these leave out. The error in a change was 1.2 eV, against 2.1 for predicting none. HSE06's thermodynamic levels in two silicate glasses failed against redox potentials in melts: under 80% of pairs were in order, and changes were worse than predicting none. A melt compensates each charge and these cells don't, and the errors follow the defect's charge, by about 1 eV for each unit.", "definitions": "A level is the Fermi level at which two relaxed charges are equal in energy, whatever barrier lies between them. A vertical level keeps the atoms of its first charge, and has no attraction between electron and hole. Each method's edges are its own highest filled and lowest empty levels of the same cell with nothing added. They can be tail states, and they and the film's own traps can lie on the miscoordinated atoms that a fast quench leaves. U is the level at which a charge gains an electron less that at which it loses one. It is given only at sites where every carrier is on or beside the defect, and the spin on the Zr changes in both steps with no bond between anions made or broken, so its mean needn't be the difference of the mean levels. A carrier counts as spread if under about half of it lies in a sphere of 15 atoms' volume. So small a cell can't hold a shallow, hydrogen-like state. A state with no unpaired electron is spin-restricted. Each method has its own state of each charge, which is the lowest that it found, except that one with a spread carrier has to be 0.7 eV lower to count, and one with a carrier trapped elsewhere 0.5 eV. Charges that weren't tried can be lower, as the film itself can trap further carriers. A bond is any contact within 0.45 Å of the covalent radii's sum that no third atom bridges at over 80°. Formation energies have the Fermi level at the method's own valence edge, and exchange atoms with ω-Zr and Si. They leave out what the glass itself gained, where undoing the defect shows a gain. If the Zr held all the change, its formal valence would be the charge plus 4. An atom's spin or share is that in its Voronoi cell.", "charges_tried": ["+1", "0", "−1"], "site": "6 of 6", "place_angstrom": [3.07, 1.34, 10.81], "bonds_of_the_Si_that_was_there_in_r2scan": "O at 1.58, O at 1.62, O at 1.64, O at 1.66 Å", "the_host_cells_atoms_by_number_of_bonds_in_r2scan": {"Hf": {"5": 3, "6": 12, "7": 3}, "O": {"2": 36, "3": 36}, "Si": {"4": 18}}, "structure_before_relaxing_made_from_the_r2scan_host": {"lattice_angstrom": [[11.503, -0.005, 0.246], [-0.005, 11.708, -0.087], [0.246, -0.087, 11.244]], "positions_angstrom": {"Hf1": [4.73, 9.12, 5.4], "Hf2": [11.22, 11.03, 1.56], "Hf3": [3.26, 10.63, 8.06], "Hf4": [6.1, 2.56, 10.02], "Hf5": [11.15, 4.14, 5.41], "Hf6": [0.31, 0.24, 9.45], "Hf7": [7.0, 9.18, 3.42], "Hf8": [7.96, 3.81, 1.02], "Hf9": [5.01, 0.48, 4.88], "Hf10": [8.44, 10.36, 5.98], "Hf11": [10.75, 2.57, 1.66], "Hf12": [3.76, 6.9, 3.51], "Hf13": [0.2, 5.58, 2.58], "Hf14": [6.19, 4.19, 4.73], "Hf15": [1.15, 3.53, 7.86], "Hf16": [9.31, 4.44, 9.1], "Hf17": [8.78, 1.14, 3.91], "Hf18": [2.84, 3.65, 4.81], "O19": [5.08, 11.12, 8.54], "O20": [7.39, 2.62, 5.31], "O21": [8.07, 10.08, 10.47], "O22": [9.92, 3.2, 11.4], "O23": [4.56, 1.51, 2.3], "O24": [4.51, 2.45, 4.93], "O25": [8.38, 10.76, 4.04], "O26": [1.13, 10.72, 4.95], "O27": [1.14, 11.14, 7.56], "O28": [5.47, 7.88, 3.83], "O29": [8.85, 7.53, 6.06], "O30": [4.18, 7.17, 1.52], "O31": [2.45, 2.82, 10.64], "O32": [10.13, 10.99, 9.15], "O33": [10.37, 10.15, 6.42], "O34": [10.85, 6.95, 7.58], "O35": [1.98, 6.53, 2.33], "O36": [0.61, 4.25, 0.92], "O37": [5.68, 4.45, 6.58], "O38": [0.27, 2.0, 8.65], "O39": [9.81, 2.66, 5.28], "O40": [4.0, 8.75, 7.37], "O41": [4.64, 1.43, 10.72], "O42": [2.02, 6.72, 7.61], "O43": [6.63, 2.12, 0.71], "O44": [2.31, 2.56, 3.18], "O45": [0.53, 8.11, 9.31], "O46": [8.84, 2.58, 2.45], "O47": [6.76, 9.24, 5.72], "O48": [8.51, 5.93, 8.13], "O49": [2.34, 0.88, 1.07], "O50": [6.34, 3.58, 2.67], "O51": [1.36, 5.11, 4.4], "O52": [9.48, 10.23, 1.32], "O53": [10.56, 0.79, 2.93], "O54": [6.78, 1.02, 3.3], "O55": [6.97, 9.44, 1.51], "O56": [10.72, 6.71, 1.57], "O57": [3.85, 10.98, 6.02], "O58": [3.78, 7.14, 5.62], "O59": [7.65, 5.52, 4.67], "O60": [10.01, 5.72, 10.44], "O61": [7.64, 3.94, 10.27], "O62": [2.98, 5.41, 11.24], "O63": [4.44, 6.16, 8.07], "O64": [8.8, 0.68, 6.1], "O65": [1.87, 8.01, 0.22], "O66": [6.29, 0.24, 6.39], "O67": [1.07, 8.8, 6.71], "O68": [2.98, 0.01, 3.55], "O69": [2.47, 0.39, 9.62], "O70": [3.12, 4.03, 7.05], "O71": [11.27, 0.98, 0.4], "O72": [0.74, 10.19, 10.8], "O73": [3.01, 9.03, 3.99], "O74": [6.84, 1.36, 8.74], "O75": [4.89, 3.74, 9.03], "O76": [7.73, 10.74, 7.99], "O77": [4.26, 5.01, 4.05], "O78": [1.16, 2.95, 5.82], "O79": [8.34, 5.67, 1.42], "O80": [8.46, 7.83, 3.58], "O81": [10.28, 5.95, 4.47], "O82": [1.17, 4.69, 9.47], "O83": [10.96, 4.36, 7.49], "O84": [5.42, 10.47, 3.91], "O85": [8.8, 7.98, 0.19], "O86": [8.98, 8.61, 8.41], "O87": [11.08, 3.72, 3.33], "O88": [8.7, 2.96, 7.78], "O89": [1.09, 10.15, 2.43], "O90": [2.82, 9.36, 9.46], "Si91": [2.98, 1.28, 2.51], "Si92": [8.6, 2.3, 6.36], "Si93": [3.53, 7.18, 7.22], "Si94": [1.56, 8.88, 10.3], "Si95": [0.46, 10.25, 6.33], "Si96": [6.07, 2.03, 2.23], "Si97": [6.41, 0.03, 7.99], "Si98": [2.75, 6.85, 0.89], "Si99": [9.26, 7.24, 7.6], "Si100": [0.71, 7.64, 7.78], "Si101": [1.84, 4.31, 10.87], "Si102": [9.43, 6.55, 0.59], "Si103": [4.55, 4.57, 7.71], "Si104": [8.79, 6.67, 4.64], "Si105": [8.82, 10.08, 9.07], "Si106": [8.27, 9.43, 0.6], "Si107": [2.06, 10.32, 3.7], "Zr108": [3.07, 1.34, 10.81]}}, "gap_in_hse06_ev": 5.85, "gap_in_r2scan_ev": 4.68, "levels": [{"charges": "+1/0", "above_valence_edge_in_hse06_ev": 1.08, "below_conduction_edge_in_hse06_ev": 4.77, "above_valence_edge_in_r2scan_ev": 0.4, "notes_on_hse06": ["Here a carrier lies mainly on the film's atoms beyond the defect's first neighbours at charge +1, in a trap that the film has anyway or that the defect made."]}, {"charges": "0/−1", "above_valence_edge_in_hse06_ev": 5.35, "below_conduction_edge_in_hse06_ev": 0.5, "above_valence_edge_in_r2scan_ev": 4.47}], "vertical_levels": [{"from_charge": "−1", "to_charge": "0", "above_valence_edge_in_hse06_ev": 3.73, "below_conduction_edge_in_hse06_ev": 2.12}], "states_in_hse06": [{"charge": "+1", "unpaired_electrons": 1, "carriers": "some trapped elsewhere in the film", "lowest_of_the_charges_tried_at_fermi_levels": "below 1.08 eV", "formation_energy_in_r2scan_ev": -1.53, "correction_included_in_hse06_ev": 0.3, "bonds_of_the_added_Zr": "O at 1.86, O at 1.98, O at 2.08, O at 2.13, O at 2.26, O at 2.69 Å", "atoms_with_most_spin": [{"atom": "O48", "spin": 0.51, "from_the_added_atom_angstrom": 7.2, "bonds": "Si at 1.64, Hf at 2.12 Å"}, {"atom": "O60", "spin": 0.45, "from_the_added_atom_angstrom": 6.0, "bonds": "Si at 1.65, Hf at 2.07 Å"}], "other_minima": [{"uncorrected_energy_over_this_in_hse06_ev": 0.27, "unpaired_electrons": 1}, {"uncorrected_energy_over_this_in_hse06_ev": 0.85, "unpaired_electrons": 1}, {"uncorrected_energy_over_this_in_hse06_ev": 0.86, "unpaired_electrons": 1, "carriers": "on or beside the defect"}], "unpaired_electrons_tried_in_either_method": [1], "starts": {"HSE06": 4, "r²SCAN": 12}, "largest_force_ev_per_angstrom": 0.058, "relaxed_positions_of_atoms_that_moved_over_0.15_angstrom": {"Hf2": [11.41, 11.16, 1.52], "Hf5": [11.28, 4.06, 5.47], "Hf6": [0.17, 0.24, 9.28], "Hf10": [8.35, 10.48, 6.01], "Hf13": [0.06, 5.87, 2.88], "Hf16": [9.76, 4.1, 9.33], "O19": [4.97, 11.25, 8.53], "O22": [10.01, 3.38, 11.4], "O23": [4.51, 1.37, 2.36], "O26": [1.0, 10.57, 4.91], "O27": [0.97, 11.09, 7.45], "O29": [8.56, 7.04, 6.4], "O30": [4.02, 7.01, 1.44], "O31": [2.52, 3.48, 9.59], "O32": [10.01, 10.94, 9.05], "O33": [10.23, 9.98, 6.38], "O35": [1.83, 6.74, 2.41], "O36": [1.1, 3.44, 0.51], "O37": [5.7, 4.66, 6.44], "O38": [0.03, 2.11, 8.63], "O41": [4.48, 1.97, 10.9], "O44": [2.35, 2.55, 3.34], "O48": [8.64, 5.76, 8.62], "O49": [2.05, 0.83, 1.37], "O52": [9.63, 10.42, 1.31], "O55": [7.12, 9.55, 1.64], "O56": [10.65, 6.39, 1.48], "O59": [7.68, 5.4, 4.49], "O60": [9.83, 5.89, 10.35], "O61": [7.8, 3.74, 10.3], "O62": [2.36, 5.7, 11.14], "O65": [1.83, 8.31, 0.34], "O68": [2.96, -0.03, 3.72], "O69": [2.31, 0.52, 9.3], "O71": [11.35, 1.08, 0.25], "O72": [0.71, 10.32, 10.67], "O75": [5.18, 3.8, 8.87], "O76": [7.6, 10.61, 8.05], "O79": [8.13, 5.7, 1.32], "O80": [8.56, 7.85, 3.9], "O81": [10.28, 5.96, 4.71], "O82": [0.4, 4.66, 9.5], "O83": [11.09, 4.38, 7.41], "O85": [8.94, 8.1, 0.4], "O86": [8.88, 8.49, 8.59], "O87": [11.22, 3.96, 3.1], "O88": [8.88, 3.0, 7.78], "Si91": [2.91, 1.23, 2.67], "Si95": [0.32, 10.13, 6.29], "Si98": [2.51, 6.99, 0.92], "Si99": [9.21, 7.09, 7.86], "Si101": [1.59, 4.43, 10.57], "Si103": [4.66, 4.66, 7.64], "Si104": [8.72, 6.57, 4.85], "Si106": [8.4, 9.58, 0.7], "Zr108": [2.64, 1.75, 10.83]}}, {"charge": "0", "unpaired_electrons": 0, "lowest_of_the_charges_tried_at_fermi_levels": "above 1.08 eV and below 5.35 eV", "formation_energy_in_r2scan_ev": -1.13, "bonds_of_the_added_Zr": "O at 1.86, O at 1.98, O at 2.09, O at 2.13, O at 2.25, O at 2.64 Å", "other_minima": [{"uncorrected_energy_over_this_in_hse06_ev": 0.25, "unpaired_electrons": 0}], "unpaired_electrons_tried_in_either_method": [0], "starts": {"HSE06": 2, "r²SCAN": 11}, "largest_force_ev_per_angstrom": 0.042, "relaxed_positions_of_atoms_that_moved_over_0.15_angstrom": {"Hf2": [11.45, 11.17, 1.48], "Hf5": [11.29, 4.04, 5.4], "Hf6": [0.23, 0.16, 9.26], "Hf13": [0.08, 5.9, 2.86], "Hf16": [9.56, 4.39, 9.27], "O23": [4.54, 1.35, 2.37], "O27": [1.07, 10.87, 7.52], "O29": [8.75, 7.42, 6.24], "O30": [4.03, 6.92, 1.37], "O31": [2.46, 3.5, 9.56], "O33": [10.26, 10.04, 6.41], "O34": [10.76, 6.87, 7.87], "O35": [1.86, 6.74, 2.4], "O36": [1.05, 3.44, 0.48], "O37": [5.66, 4.66, 6.44], "O38": [0.25, 1.93, 8.45], "O40": [3.8, 8.74, 7.27], "O41": [4.45, 2.06, 10.95], "O45": [0.74, 8.17, 9.25], "O48": [8.52, 5.71, 8.21], "O49": [2.07, 0.83, 1.35], "O52": [9.68, 10.42, 1.22], "O55": [7.1, 9.86, 1.67], "O56": [10.65, 6.58, 1.56], "O60": [9.67, 5.92, 10.52], "O62": [2.26, 5.7, 11.1], "O65": [1.85, 8.29, 0.34], "O67": [0.87, 8.56, 6.53], "O68": [2.96, 0.0, 3.72], "O69": [2.4, 0.47, 9.33], "O71": [11.38, 1.07, 0.2], "O72": [0.81, 10.31, 10.66], "O75": [5.14, 3.79, 8.86], "O79": [8.19, 5.67, 1.56], "O80": [8.52, 7.87, 3.74], "O81": [10.29, 6.01, 4.66], "O82": [0.3, 4.62, 9.45], "O83": [11.08, 4.38, 7.31], "O85": [8.71, 8.1, 0.6], "O86": [8.83, 8.46, 8.6], "O87": [11.21, 3.98, 3.05], "O88": [8.92, 2.92, 7.83], "O90": [3.02, 9.46, 9.54], "Si94": [1.69, 9.0, 10.26], "Si95": [0.35, 10.06, 6.28], "Si98": [2.51, 6.94, 0.88], "Si99": [9.16, 7.09, 7.78], "Si101": [1.49, 4.43, 10.51], "Si102": [9.24, 6.6, 0.74], "Si104": [8.76, 6.68, 4.79], "Si106": [8.35, 9.65, 0.72], "Zr108": [2.61, 1.78, 10.81]}}, {"charge": "−1", "unpaired_electrons": 1, "carriers": "on or beside the defect", "lowest_of_the_charges_tried_at_fermi_levels": "above 5.35 eV", "formation_energy_in_r2scan_ev": 3.34, "correction_included_in_hse06_ev": -0.03, "bonds_of_the_added_Zr": "O at 1.91, O at 2.05, O at 2.07, O at 2.09, O at 2.57 Å", "atoms_with_most_spin": [{"atom": "Zr108", "spin": 0.52}], "other_minima": [{"uncorrected_energy_over_this_in_hse06_ev": 0.36, "unpaired_electrons": 1}], "unpaired_electrons_tried_in_either_method": [1], "starts": {"HSE06": 2, "r²SCAN": 9}, "largest_force_ev_per_angstrom": 0.034, "relaxed_positions_of_atoms_that_moved_over_0.15_angstrom": {"Hf2": [11.5, 11.14, 1.47], "Hf4": [6.08, 2.71, 10.1], "Hf6": [0.28, 0.21, 9.24], "Hf10": [8.33, 10.51, 6.04], "Hf11": [10.86, 2.62, 1.54], "Hf16": [9.55, 4.46, 9.28], "Hf17": [8.96, 1.14, 3.9], "O20": [7.34, 2.75, 5.6], "O23": [4.63, 1.26, 2.5], "O26": [1.01, 10.55, 4.94], "O27": [1.05, 10.86, 7.5], "O29": [8.91, 7.31, 6.17], "O30": [4.14, 6.99, 1.36], "O31": [2.19, 3.41, 9.82], "O32": [10.12, 10.83, 9.14], "O33": [10.22, 10.12, 6.42], "O34": [10.72, 6.87, 8.02], "O36": [0.53, 4.39, 0.78], "O37": [5.56, 4.74, 6.44], "O38": [0.14, 1.96, 8.42], "O40": [3.7, 8.75, 7.22], "O41": [4.46, 2.31, 11.17], "O42": [1.91, 6.59, 7.48], "O43": [6.68, 1.99, 0.76], "O44": [2.45, 2.55, 3.25], "O45": [0.84, 8.16, 9.27], "O48": [8.45, 5.77, 8.27], "O49": [2.21, 0.67, 1.37], "O52": [9.75, 10.33, 1.17], "O53": [10.71, 0.83, 2.83], "O54": [6.89, 1.09, 3.44], "O55": [7.16, 9.97, 1.73], "O60": [9.67, 5.9, 10.63], "O62": [2.48, 5.81, 10.87], "O65": [1.96, 8.34, 0.35], "O67": [0.74, 8.53, 6.54], "O68": [2.95, -0.04, 3.77], "O69": [2.39, 0.52, 9.21], "O71": [11.48, 1.1, 0.2], "O72": [0.89, 10.33, 10.65], "O74": [6.74, 1.4, 8.84], "O75": [5.05, 3.84, 8.9], "O79": [8.27, 5.59, 1.68], "O82": [0.3, 4.8, 9.38], "O83": [11.02, 4.4, 7.31], "O85": [8.54, 8.05, 0.67], "O86": [8.77, 8.53, 8.46], "O88": [8.89, 2.95, 7.9], "O90": [3.09, 9.51, 9.53], "Si91": [3.0, 1.18, 2.67], "Si93": [3.4, 7.15, 7.11], "Si94": [1.77, 9.03, 10.26], "Si95": [0.3, 10.06, 6.28], "Si98": [2.64, 6.96, 0.79], "Si99": [9.14, 7.11, 7.75], "Si101": [1.4, 4.64, 10.56], "Si102": [9.23, 6.61, 0.84], "Si106": [8.36, 9.63, 0.74], "Zr108": [2.69, 1.68, 10.88]}}]}